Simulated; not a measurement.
{"title": "Infrared bands before and after a step. PH₃(g) → PH₂* + H*, at two bonded surface atoms (bare Ge and bare Ge) on otherwise H-covered Ge(110)", "sort": "dissociative adsorption", "process": "epitaxy on Ge from the vapour, or its doping, pretreatment or contamination", "equation": "PH₃(g) → PH₂* + H*", "surface": "H-covered Ge(110): unreconstructed. Each dangling bond bears H, except at the reacting site. The site is two bonded surface atoms (Ge and Ge), which are bare. What it costs to uncover a site isn't counted. In the equation, * marks a group on the surface.", "molecules": ["phosphine"], "series": [{"series": "dissociative adsorption, as the crystal changes (reaction: PH₃(g) → PH₂* + H*; face: (110); cover of the other sites: H; site: two bonded surface atoms)", "what_changes": "the crystal", "here": "Ge, at two bonded surface atoms (bare Ge and bare Ge)"}, {"series": "dissociative adsorption, as the reaction changes (crystal: Ge; face: (110); cover of the other sites: H; at two bonded surface atoms (bare Ge and bare Ge))", "what_changes": "the reaction", "here": "PH₃(g) → PH₂* + H*"}, {"series": "dissociative adsorption, as the face changes (reaction: PH₃(g) → PH₂* + H*; crystal: Ge; cover of the other sites: H)", "what_changes": "the face", "here": "(110), at two bonded surface atoms (bare Ge and bare Ge)"}], "method": {"structures": "The slab has 5 atomic layers, and was built at the bulk's r²SCAN+rVV10 lattice constants. Its lowest layer is held, as is the underside's ending of H. The top's reconstruction and cover were chosen, and weren't tested against others. A learned potential (or in a few steps a rule) proposed the step's product, and r²SCAN+rVV10 in our DFT code relaxed it and the surface before the step. Lower forms may exist. The periodic cell is 12.00 by 11.31 Å at 90°, with about 10 Å of vacuum along z. For this record each method relaxed all but the 24 held atoms again, in that same cell, by our quasi-Newton optimiser on VASP's forces, to 0.015 eV/Å unless a doubt says otherwise.", "dft": "Plane-wave PAW DFT in VASP 6.6.1, with a cutoff of 520 eV, a 2×2 mesh of k-points shifted from Γ by 0.5 and 0.5 of a step, Gaussian smearing of 0.02 eV, a dipole correction, and no spin unless a note says so. The slab's Ge has no semicore shells, but for some or all of the atoms that move. A value is r²SCAN+rVV10's unless it names another method.", "vibrations": "Each method's force constants are from central differences of its forces, at ±0.03 Å, or ±0.015 Å for an H on C, N, O, F or another H. Only the atoms whose positions are listed move: the added and the reacting groups, some other groups whose bond to H the step stretches, shortens or turns, and some of the atoms that hold them. The others are held in place, and atoms that a translation of the slab relates share their constants.", "bands": "A band gathers nearby modes with one assignment, and gives their summed intensity and their mean wavenumber, weighted by the intensities of r²SCAN+rVV10's modes. Another method's modes, and those with every moving H replaced by D, are matched by overlap, and left out where that is poor. Modes under 300 cm⁻¹ aren't given, nor the slab's own, nor most that are dark because like groups move out of phase. A band's coupling is the kinetic energy that the held neighbours would have as free masses, as a share of its own. It's stated from 4%, where the band is less sure, and the band is left out from 8%, or from 30% for a ligand's own motion. Some that are given still lie among the slab's own phonons, and would mix with them.", "assignments": "Our code makes the assignments, by each bond's share of the potential energy and the bends' kinetic energies. Shares are rough for bends, and for bonds in a ring or a bridge, so a name with a share under half is unsure too. “On” lists a group's bonded neighbours, and a dash says nothing of a bond's order. Symmetric and antisymmetric compare a bridge's bonds to like atoms, and otherwise the like bonds of the atom that is named first. A force constant is the Cartesian one between the bond's two atoms, along the bond, and not a valence one.", "intensities": "An intensity is the usual double-harmonic one, per mole of cells, for only the named directions of the field. The normal one is from the slope of the whole cell's dipole, so it includes the slab's screening, and is that for a field in the vacuum. That slope is found from the forces in fields of ±0.1 V/Å. No in-plane one is given for a structure with spin, a gap under 0.5 eV or Born charges that failed our checks, where a band that looks weak may be strong for a field along the surface.", "anharmonicity": "“With anharmonicity” is an estimate for stretches of H, which takes each bond as a Morse oscillator whose exponent is from DFT's forces at ±0.06 Å, with one exponent for all of a carbon's H. It's rough for hydrogen-bonded groups."}, "known_errors": ["Against 31 measured bands of groups on semiconductors, r²SCAN+rVV10's wavenumbers (with anharmonicity for stretches of H, and otherwise harmonic) are a median 0.6% off, or 12 cm⁻¹, with 12 too high. 30 are within 6%, and the worst is 7% off. Of 23 differences of 20 cm⁻¹ or more between like bands, 23 have the right sign, and their median error is 30%. That passed our marks, which were a median of 2.5%, nine in ten within 6%, four signs in five, and differences to 50%.", "Intensities weren't checked on surfaces. In 21 measured bands of 8 small gases, r²SCAN+rVV10's are a median 18% off, and lie between 0.7 and 1.6 times the measured ones, which are themselves unsure by 10 to 20%.", "On 10 structures, letting one more shell of atoms move moved the bands above 1200 cm⁻¹ by a median of under 0.1% (at most 0.9%), and moved or split the lower ones by a median 0.7% (at most 7.4%). The former's intensities of over 10 km/mol changed by a median of under 1% (at most 87%).", "On 10 structures, a cutoff of 800 eV with finer grids (or on a metal a finer k-mesh and semicore shells) moved the bands above 1200 cm⁻¹ by a median 0.4% (at most 0.9%), and moved or split the lower ones by a median 0.2% (at most 2.1%). The former's intensities of over 10 km/mol changed by a median 3% (at most 25%).", "Wavenumbers are unscaled, and are for this one structure at rest, with its periodic images moving in phase. Overtones, Fermi resonances, line widths, temperature, other conformers and sites, and coupling to groups that are held are all left out."], "before_the_step": {"moving_atoms": "GeH", "modes_given": "3 of 6", "bands": [{"assignment": "Ge–H stretch of GeH on three Ge", "at": "Ge5", "modes": 1, "harmonic_per_cm": {"r²SCAN+rVV10": 2020, "rev-vdW-DF2": 1924, "PBEsol": 1958}, "with_anharmonicity_per_cm": 1939, "harmonic_with_D_per_cm": 1438, "bond_Å": {"r²SCAN+rVV10": 1.55, "rev-vdW-DF2": 1.566, "PBEsol": 1.558}, "force_constant_eV_per_Å2": 14.3}, {"assignment": "bend of GeH on three Ge", "at": "Ge5", "modes": 2, "harmonic_per_cm": {"r²SCAN+rVV10": 579, "rev-vdW-DF2": 547, "PBEsol": 546}, "range_per_cm": [566, 580], "harmonic_with_D_per_cm": 413, "normal_intensity_km_per_mol": {"r²SCAN+rVV10": 1.5, "rev-vdW-DF2": 1.6, "PBEsol": 1.2}}], "agreement": "rev-vdW-DF2's wavenumbers lie a mean 5.1% below r²SCAN+rVV10's. PBEsol's wavenumbers lie a mean 4.4% below r²SCAN+rVV10's.", "positions_Å": "Ge5 5.95 4.33 13.97; H76 6.07 3.37 15.19"}, "after_the_step": {"moving_atoms": "Ge₃PH₄", "modes_given": "12 of 24", "bands": [{"assignment": "antisymmetric P–H stretch of PH₂ on Ge", "at": "P83", "modes": 1, "harmonic_per_cm": {"r²SCAN+rVV10": 2390, "rev-vdW-DF2": 2306, "PBEsol": 2272}, "with_anharmonicity_per_cm": 2299, "harmonic_with_D_per_cm": 1717, "normal_intensity_km_per_mol": {"r²SCAN+rVV10": 0.2, "rev-vdW-DF2": 0.1, "PBEsol": 0.0}, "bond_Å": {"r²SCAN+rVV10": 1.419, "rev-vdW-DF2": 1.431, "PBEsol": 1.438}, "force_constant_eV_per_Å2": 19.9}, {"assignment": "symmetric P–H stretch of PH₂ on Ge", "at": "P83", "modes": 1, "harmonic_per_cm": {"r²SCAN+rVV10": 2371, "rev-vdW-DF2": 2284, "PBEsol": 2260}, "with_anharmonicity_per_cm": 2280, "harmonic_with_D_per_cm": 1701, "normal_intensity_km_per_mol": {"r²SCAN+rVV10": 0.1, "rev-vdW-DF2": 0.0, "PBEsol": 0.4}, "bond_Å": {"r²SCAN+rVV10": 1.421, "rev-vdW-DF2": 1.434, "PBEsol": 1.438}, "force_constant_eV_per_Å2": 19.7}, {"assignment": "Ge–H stretch of GeH on three Ge", "at": "Ge4 Ge5", "modes": 2, "harmonic_per_cm": {"r²SCAN+rVV10": 2047, "rev-vdW-DF2": 1955, "PBEsol": 1986}, "with_anharmonicity_per_cm": 1966, "harmonic_with_D_per_cm": 1457, "bond_Å": {"r²SCAN+rVV10": 1.544, "rev-vdW-DF2": 1.559, "PBEsol": 1.552}, "force_constant_eV_per_Å2": 14.7}, {"assignment": "scissor of PH₂ on Ge", "at": "P83", "modes": 1, "harmonic_per_cm": {"r²SCAN+rVV10": 1075, "rev-vdW-DF2": 1044, "PBEsol": 1022}, "harmonic_with_D_per_cm": 771, "normal_intensity_km_per_mol": {"r²SCAN+rVV10": 0.1, "rev-vdW-DF2": 0.0, "PBEsol": 0.4}}, {"assignment": "rock of PH₂ on Ge", "at": "P83", "modes": 1, "harmonic_per_cm": {"r²SCAN+rVV10": 665, "rev-vdW-DF2": 642, "PBEsol": 643}, "harmonic_with_D_per_cm": 479, "normal_intensity_km_per_mol": {"r²SCAN+rVV10": 0.1, "rev-vdW-DF2": 0.0, "PBEsol": 0.0}}, {"assignment": "wag of PH₂ on Ge", "at": "P83", "modes": 1, "harmonic_per_cm": {"r²SCAN+rVV10": 624, "rev-vdW-DF2": 608, "PBEsol": 607}, "harmonic_with_D_per_cm": 462}, {"assignment": "bend of GeH on three Ge", "at": "Ge4 Ge5", "modes": 4, "harmonic_per_cm": {"r²SCAN+rVV10": 566, "rev-vdW-DF2": 536, "PBEsol": 537}, "range_per_cm": [562, 576], "harmonic_with_D_per_cm": 405}, {"assignment": "Ge–P stretch of PH₂ on Ge", "at": "P83", "modes": 1, "harmonic_per_cm": {"r²SCAN+rVV10": 338, "rev-vdW-DF2": 321, "PBEsol": 331}, "harmonic_with_D_per_cm": 330, "normal_intensity_km_per_mol": {"r²SCAN+rVV10": 1.0, "rev-vdW-DF2": 0.8, "PBEsol": 0.9}, "bond_Å": {"r²SCAN+rVV10": 2.344, "rev-vdW-DF2": 2.365, "PBEsol": 2.339}, "force_constant_eV_per_Å2": 8.1}], "agreement": "rev-vdW-DF2's wavenumbers lie a mean 3.9% below r²SCAN+rVV10's, and it agrees on the order of 3 of 3 pairs of bands 20 to 200 cm⁻¹ apart. PBEsol's wavenumbers lie a mean 3.8% below r²SCAN+rVV10's, and it agrees on the order of 3 of 3 pairs of bands 20 to 200 cm⁻¹ apart.", "positions_Å": "Ge4 1.99 4.23 13.95; Ge5 6.00 4.24 13.96; Ge8 3.99 5.62 14.00; H76 6.00 3.34 15.21; P83 3.92 6.59 16.13; H84 1.98 3.33 15.20; H85 2.55 6.94 16.04; H86 4.35 7.88 15.74"}, "difference_spectrum": {"about": "r²SCAN+rVV10's harmonic spectrum of the moving groups alone, after the step less before, for a field along the normal, with Gaussian lines 20 cm⁻¹ wide at half height. These are its largest peaks above 950 cm⁻¹ that come from the bands given, each as the km/mol of one line of the same height. A band that only shifts makes a loss beside a gain, though one of the two can be too low or too weak to be listed. Gases aren't included. Nor are any groups that were held, whose intensities can change by as much or more, as an adsorbate screens or turns them.", "peaks": [{"per_cm": 2047, "mostly": "Ge–H stretch of GeH on three Ge"}, {"per_cm": 2019, "mostly": "Ge–H stretch of GeH on three Ge"}], "held_groups": "By PBEsol's forces in fields of ±0.1 V/Å, and with each bond as a local mode, the held bonds' stretches' summed normal intensity goes from 133 to 117 km/mol for 9 Ge–H."}, "notes": ["In PBEsol's structure after the step, bonds point up to 28° away from their directions in r²SCAN+rVV10's (most of all P83–H85), so the two methods' values are for different conformers."], "run_times": ["r²SCAN+rVV10 relaxation in VASP, after a rough warm-up in PBEsol, 2 runs (82 to 86 atoms): 1,040 to 1,209 s each on 32 vCPUs (AMD EPYC, Intel Xeon).", "r²SCAN+rVV10 force constants and dipole derivatives by finite differences in VASP, after a rough warm-up in PBEsol, 3 runs (82 to 86 atoms): 3,206 to 8,295 s each on 32 vCPUs (AMD EPYC, Intel Xeon).", "r²SCAN+rVV10 forces in two fields along the normal in VASP, after a rough warm-up in PBEsol, 2 runs (82 to 86 atoms): 711 to 880 s each on 32 vCPUs (AMD EPYC).", "rev-vdW-DF2 relaxation in VASP, after a rough warm-up in PBEsol, 2 runs (82 to 86 atoms): 1,149 to 1,297 s each on 16 vCPUs (AMD EPYC).", "rev-vdW-DF2 force constants and dipole derivatives by finite differences in VASP, after a rough warm-up in PBEsol, 2 runs (82 to 86 atoms): 1,995 to 15,315 s each on 16 vCPUs (AMD EPYC, Intel Xeon).", "rev-vdW-DF2 forces in two fields along the normal in VASP, after a rough warm-up in PBEsol, 2 runs (82 to 86 atoms): 605 to 821 s each on 16 vCPUs (AMD EPYC).", "PBEsol relaxation in VASP, after a rough warm-up in PBEsol, 2 runs (82 to 86 atoms): 430 to 1,962 s each on 16 vCPUs (AMD EPYC, Intel Xeon).", "PBEsol force constants and dipole derivatives by finite differences in VASP, after a rough warm-up in PBEsol, 2 runs (82 to 86 atoms): 2,015 to 7,940 s each on 16 vCPUs (AMD EPYC).", "PBEsol Born charges by perturbation theory in VASP, after a rough warm-up in PBEsol, 2 runs (82 to 86 atoms): 1,706 to 8,399 s each on 16 vCPUs (AMD EPYC, Intel Xeon).", "PBEsol forces in two fields along the normal in VASP, after a rough warm-up in PBEsol, 2 runs (82 to 86 atoms): 370 to 537 s each on 16 vCPUs (AMD EPYC)."]}